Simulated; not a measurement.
{"subject": "Segregation of P in place of Ru to the coincidence interface of RuAl(110) with Ta-terminated WC-type TaN(0001)", "series": ["Guests in place of Ru at the coincidence interface of RuAl(110) with Ta-terminated WC-type TaN(0001), in which the guest changes", "P in place of Ru at the interfaces of RuAl (CsCl type), in which the other material or the faces that meet changes"], "method": "Plane-wave PAW r²SCAN, at a cutoff of 510 eV, with no spin–orbit coupling, zero-point energy or entropy. The periodic cell has 284 sites and one guest for every 1.51 nm² of the interface, 10.3 Å from its images. Its size is fixed, and its second interface, whose atoms are held, is 13.0 Å away across the RuAl. The learned potential PET-MAD proposed forms at the interface from 58 starts. r²SCAN relaxed 9 of those forms, mostly the likeliest to be lowest. The perfect crystal, in a cell of 128 sites, was searched likewise. Throughout, the perfect crystal included, the guest replaces one Ru atom. It may prefer another sort of site, which isn't compared here. A guest beside a vacancy wasn't tried, and a large one may lie lower there. Nor was it tried on the sites of the TaN or inside that, where it may lie lower. Relaxations ran to 0.015 eV/Å, looser than the program's default, on 3 k-points with a Gaussian smearing of 0.25 eV. Each energy is a single point on 18 k-points, at a smearing of 0.15 eV, with a search for lower electronic states, extrapolated to no smearing. In those the program solves a few k-points and interpolates to the rest, which isn't its default, and the search's trials take a coarser mesh. The other cells' meshes are about as dense. The other methods are such single points on r²SCAN's lowest structures, scaled to their own volume of RuAl: PBEsol (480 eV, lengths × 0.9975) and RPBE (480 eV, lengths × 1.0131). Neighbours are an element's atoms up to 1.25 times as far as its nearest. A segregation energy is a form's energy less that of the guest's lowest form in the perfect crystal, so a negative one means that the interface binds it. The perfect crystal's lowest form was also relaxed in r²SCAN in a cell of 432 sites. That changes its lowest energy by -0.10 eV in r²SCAN, and the segregation energies count from there. PBEsol and RPBE take r²SCAN's change. Whether the guest would dissolve or precipitate isn't tested.", "known_errors": "In our tests on 6 cases at interfaces, twice the area moved the lowest segregation energy by 0.04 eV on average (8% of the mean size, and at most 0.11 eV), and the change in the work of separation by 0.07 eV on average (8% of the mean size, and at most 0.18 eV). Harder searches on other potentials found a form over 0.05 eV lower, in the bulk or at the interface, in none of 20 random cases, and on the faces in 4 of 20. None of those tests had a compound wire or SiO2. ", "lab_check": "Too few measurements could be compared to pass or fail our segregation energies at interfaces. Against the only one, a loosely measured enthalpy at Al's interface with Al₂O₃, r²SCAN bound the guest too weakly, by 57% of the measured size.", "clean_interface": {"method": "r²SCAN", "surface_cells_of_wire_and_partner": [6, 10], "angle_between_their_shortest_lattice_vectors_deg": 24.7, "wire_strain_percent": 0, "partner_principal_strains_percent": [1.6, -0.5], "wire_thickness_A": 13.0, "partner_thickness_A": 11.1, "wire_atoms_in_a_full_layer": 24, "wire_atoms_added_at_the_interface": 0, "wires_outer_layers": [{"atoms": 24, "spacing_from_the_partners_first_layer_A": 2.37}], "pairs_across_the_interface": {"Al-N": {"shortest_A": 3.94}, "Al-Ta": {"shortest_A": 2.65, "within_3.49_A": {"pairs_per_nm2": 17.2, "mean_A": 2.93}}, "Ru-N": {"shortest_A": 3.7}, "Ru-Ta": {"shortest_A": 2.45, "within_3.79_A": {"pairs_per_nm2": 31.8, "mean_A": 3.04}}}, "work_of_separation_J_m2": 5.07, "work_of_parting_one_layer_within_the_wire_J_m2": 4.23, "found_by": "learned potentials' searches over translations and the number of the wire's formula units, with the lowest forms relaxed in r²SCAN. The orientation and termination were chosen, and the interface was kept sharp."}, "doubts": ["Some of these results are doubtful; see the notes after them."], "in_the_perfect_crystal": [{"form": "in place of Ru", "r²SCAN": {"site_without_the_guest": {"neighbours": "8 Al at a mean 2.58 Å and 6 Ru at a mean 2.98 Å", "Voronoi_volume_A3": 13.3}, "guest_to_neighbours_A": {"Al": [2.57, 2.64, 2.66, 2.7, 2.74, 2.78, 2.79, 2.87], "Ru": [2.71, 2.77, 2.8, 3.04, 3.06, 3.12]}, "guest_Voronoi_volume_A3": 14.4, "largest_move_of_the_host_A": 0.19, "guest_Bader_charge_e": -1.28}}], "at_the_interface": [{"form": "in place of Ru, 1.5 Å from the plane", "such_places_per_nm2": 1.32, "note": "The guest has moved to a site of the host's other element, or that element has taken its own, so this is more than one defect.", "r²SCAN": {"site_without_the_guest": {"neighbours": "6 Al at a mean 2.65 Å, 2 Ta at a mean 2.67 Å and 4 Ru at a mean 3.02 Å", "Voronoi_volume_A3": 14.6}, "guest_off_that_site_A": 2.77, "guest_to_neighbours_A": {"Ru": [2.27, 2.29, 2.37, 2.43, 2.59], "Ta": [2.54], "Al": [2.71, 2.73, 2.95, 3.09, 3.13]}, "guest_Voronoi_volume_A3": 12.6, "largest_move_of_the_host_A": 2.56, "guest_Bader_charge_e": -0.61, "segregation_energy_eV": -1.24}}, {"form": "in place of Ru, 0.6 Å from the plane (the roomiest site)", "such_places_per_nm2": 1.32, "r²SCAN": {"site_without_the_guest": {"neighbours": "2 Ta at a mean 2.75 Å, 6 Al at a mean 2.64 Å and 4 Ru at a mean 3.07 Å", "Voronoi_volume_A3": 14.8}, "guest_off_that_site_A": 0.83, "guest_to_neighbours_A": {"Ru": [2.3], "Al": [2.36, 2.71, 2.81, 2.87], "Ta": [2.36, 2.58, 2.62]}, "guest_Voronoi_volume_A3": 14.7, "largest_move_of_the_host_A": 0.23, "guest_Bader_charge_e": -1.56, "segregation_energy_eV": -0.79}}, {"form": "in place of Ru, 1.1 Å from the plane", "such_places_per_nm2": 1.32, "r²SCAN": {"site_without_the_guest": {"neighbours": "1 Ta at a mean 2.45 Å, 6 Al at a mean 2.63 Å and 4 Ru at a mean 3.03 Å", "Voronoi_volume_A3": 14.7}, "guest_off_that_site_A": 0.45, "guest_to_neighbours_A": {"Ru": [2.39, 2.69], "Al": [2.41, 2.64, 2.7, 2.8, 2.97], "Ta": [2.47, 2.81]}, "guest_Voronoi_volume_A3": 14.7, "largest_move_of_the_host_A": 0.28, "guest_Bader_charge_e": -1.33, "segregation_energy_eV": -0.59}}, {"form": "in place of Ru, 3.4 Å from the plane", "such_places_per_nm2": 1.32, "r²SCAN": {"site_without_the_guest": {"neighbours": "8 Al at a mean 2.56 Å and 6 Ru at a mean 3.02 Å", "Voronoi_volume_A3": 13.1}, "guest_off_that_site_A": 0.45, "guest_to_neighbours_A": {"Al": [2.42, 2.55, 2.67, 2.67, 2.67, 2.77, 2.82, 2.92], "Ru": [2.5, 2.51, 2.55]}, "guest_Voronoi_volume_A3": 13.4, "largest_move_of_the_host_A": 0.28, "guest_Bader_charge_e": -1.28, "segregation_energy_eV": -0.19}}, {"form": "in place of Ru, 0.6 Å from the plane", "such_places_per_nm2": 1.32, "r²SCAN": {"site_without_the_guest": {"neighbours": "6 Al at a mean 2.62 Å, 4 Ta at a mean 2.96 Å and 4 Ru at a mean 3.18 Å", "Voronoi_volume_A3": 14.7}, "guest_off_that_site_A": 0.78, "guest_to_neighbours_A": {"Al": [2.4, 2.47, 2.85], "Ta": [2.44, 2.51, 2.58], "Ru": [2.5], "N": [3.3]}, "guest_Voronoi_volume_A3": 14.9, "largest_move_of_the_host_A": 0.15, "guest_Bader_charge_e": -1.67, "segregation_energy_eV": -0.16}}, {"form": "in place of Ru, 1.0 Å from the plane", "such_places_per_nm2": 1.32, "r²SCAN": {"site_without_the_guest": {"neighbours": "6 Al at a mean 2.67 Å, 3 Ta at a mean 2.85 Å and 4 Ru at a mean 3.01 Å", "Voronoi_volume_A3": 14.7}, "guest_off_that_site_A": 0.36, "guest_to_neighbours_A": {"Ru": [2.38, 2.83], "Ta": [2.53, 2.56, 2.84], "Al": [2.56, 2.64, 2.83, 2.98, 3.01, 3.11]}, "guest_Voronoi_volume_A3": 14.8, "largest_move_of_the_host_A": 0.39, "guest_Bader_charge_e": -1.33, "segregation_energy_eV": -0.06}}, {"form": "in place of Ru, 1.0 Å from the plane", "such_places_per_nm2": 1.32, "r²SCAN": {"site_without_the_guest": {"neighbours": "3 Ta at a mean 2.82 Å, 6 Al at a mean 2.66 Å and 4 Ru at a mean 3.01 Å", "Voronoi_volume_A3": 14.6}, "guest_off_that_site_A": 0.48, "guest_to_neighbours_A": {"Ru": [2.46, 2.87], "Ta": [2.49, 2.61, 2.64], "Al": [2.53, 2.53, 2.99, 3.07, 3.11, 3.13], "N": [3.39]}, "guest_Voronoi_volume_A3": 14.8, "largest_move_of_the_host_A": 0.31, "guest_Bader_charge_e": -1.42, "segregation_energy_eV": 0.14}}, {"form": "in place of Ru, 3.3 Å from the plane (the tightest site)", "such_places_per_nm2": 1.32, "r²SCAN": {"site_without_the_guest": {"neighbours": "8 Al at a mean 2.55 Å and 6 Ru at a mean 3.03 Å", "Voronoi_volume_A3": 13.0}, "guest_off_that_site_A": 0.47, "guest_to_neighbours_A": {"Al": [2.42, 2.53, 2.61, 2.71, 2.72, 2.79, 2.81, 2.83], "Ru": [2.47, 2.51, 2.73]}, "guest_Voronoi_volume_A3": 13.4, "largest_move_of_the_host_A": 0.27, "guest_Bader_charge_e": -1.31, "segregation_energy_eV": 0.27}}], "lowest_form": {"segregation_energy_eV": {"r²SCAN": -0.79, "PBEsol": -0.94, "RPBE": -0.92}, "agreement": "The methods agree on the sign. In r²SCAN, PBEsol and RPBE the interface binds the guest. They span 0.15 eV, or 16% of the largest."}, "cohesion": {"method": "The cell is parted between its two materials by 13 Å of vacuum, with a dipole correction, and relaxed. The change in the work of separation is the guest's energy on the faces less that in its lowest form at the interface (Rice and Wang's measure), so a positive one strengthens it and a negative one embrittles it. This is ideal brittle parting, with no plasticity, and it matters only as far as the guest gathers there. r²SCAN relaxed 2 of the potential's forms on the faces. The two materials stay joined at the cell's second interface.", "lab_check": "This sort missed its lab check, of the sign of a guest's effect on adhesion. With the guest in the lowest form that counted on either face, r²SCAN (in some cases r²SCAN+rVV10) had the right sign in 12 of 13 cases where it lowers a measured adhesion, and in 6 of 11 where it raises one (3 of 11 before we found values on oxides' faces unsound, and stopped counting them). With the guest kept on the wire's face those were 9 of 13 and 9 of 11. Most of the measurements are loose, and a bare face can be far more reactive than a real one.", "doubts": ["Some of these results are doubtful; see the notes after them."], "with_the_guest_on_the_face_of_the_wire": {"form": "in place of Ru, 0.2 Å beneath the outermost plane of the face of RuAl", "r²SCAN": {"site_without_the_guest": {"neighbours": "6 Al at a mean 2.58 Å and 4 Ru at a mean 2.98 Å"}, "guest_to_neighbours_A": {"Al": [2.57, 2.57, 2.69, 2.69, 2.75, 2.76], "Ru": [2.74, 2.74, 2.76, 2.78]}, "largest_move_of_the_host_A": 0.25, "guest_Bader_charge_e": -1.28, "change_in_work_function_eV": -0.01, "segregation_energy_eV": -2.06}, "change_in_work_of_separation_eV_per_guest": {"r²SCAN": -1.27, "PBEsol": -1.1, "RPBE": -0.96}, "at_this_coverage": {"r²SCAN": {"J_m2": -0.13, "percent_of_the_clean_work": -2.7}}, "agreement": "The methods agree on the sign. In r²SCAN, PBEsol and RPBE it lowers the work of this parting, which isn't the easiest. They span 0.31 eV, or 24% of the largest."}, "with_the_guest_on_the_face_of_the_other_material": {"form": "1.8 Å beyond the outermost plane of the face of TaN, with one Ru site left empty on the other face", "r²SCAN": {"site_without_the_guest": {"neighbours": "6 Al at a mean 2.58 Å and 4 Ru at a mean 2.98 Å"}, "guest_to_neighbours_A": {"Ta": [2.48, 2.49, 2.5], "N": [3.23]}, "largest_move_of_the_host_A": 0.09, "guest_Bader_charge_e": -1.08, "change_in_work_function_eV": 0.09, "segregation_energy_eV": -3.04}, "change_in_work_of_separation_eV_per_guest": {"r²SCAN": -2.25, "PBEsol": -1.85, "RPBE": -2.05}, "at_this_coverage": {"r²SCAN": {"J_m2": -0.24, "percent_of_the_clean_work": -4.7}}, "agreement": "The methods agree on the sign. In r²SCAN, PBEsol and RPBE it lowers the work of separation of the interface. They span 0.40 eV, or 18% of the largest."}, "notes_on_the_results": {"doubts": ["In r²SCAN, on the faces, the program questioned a state or an energy (lower_state_not_reached).", "In r²SCAN, on the faces, the cell without the guest is magnetic, which may be an artefact.", "The clean RuAl parts more easily within itself, so this isn't where the joint would break, and its own atoms may also gain by staying on the other face."]}}, "structure": {"about": "The lowest form at the interface, relaxed in r²SCAN, in Å, from the guest outwards. The interface is normal to z.", "cell": [[5.965, 8.436, 0.0], [-11.931, 8.436, 0.0], [0.605, -0.431, 24.019]], "atoms": "P 0.00 0.00 0.00; Ru -2.24 -0.34 -0.42; Al -0.70 2.05 -0.92; Ta 1.47 -0.03 1.85; Ta -1.23 -1.25 1.90; Ta -0.97 1.70 1.75; Al -0.74 -2.53 -0.60; Al -0.65 -0.22 -2.72; Al 2.26 1.67 -0.60; Al 2.37 -2.21 -0.62; N -0.27 0.14 3.29; Ru 0.89 1.89 -2.76; Al 2.41 -0.23 -2.67; Ru 0.85 -2.33 -2.66; Ta 1.09 -2.98 1.87; Ta 1.77 2.99 1.83; Ru -2.16 1.87 -2.76; Ru 0.79 3.93 -0.41; Ru 4.04 -0.19 -0.34; Ta -3.65 0.41 1.82; Al -3.58 1.90 -0.63; Ru -2.08 -2.35 -2.71; N 2.09 -1.58 3.32; N 2.39 1.40 3.31; N -0.58 -2.82 3.34; Al -3.68 -2.38 -0.88; Ru 0.96 -4.36 -0.34; N 0.03 3.10 3.26; Ta 3.73 -1.78 1.82; Al -3.61 -0.25 -2.72; N -2.96 -1.12 3.28; N -2.69 1.82 3.26; Ru -2.12 4.07 -0.39; Ta 4.04 1.29 1.82; Ta -1.51 -4.20 1.82; Ru 0.88 -0.21 -4.78; Al -0.62 4.00 -2.74; Ta 1.39 -0.01 4.72; Ta -3.95 -2.51 1.77; Ta -0.64 4.63 1.79; Ru 3.84 1.90 -2.63; Ta -1.29 -1.27 4.72; Ta -0.99 1.69 4.68; Ru -5.08 -0.16 -0.40; Ta -3.39 3.38 1.80; Ru -2.39 -4.54 -0.47; Al -0.63 -4.46 -2.64; Ru 3.89 -2.28 -2.64; Al -0.62 1.89 -4.87; Ru -2.10 -0.23 -4.83; Al 2.32 4.00 -2.75; Al -0.61 -2.32 -4.85; Al 2.41 -4.37 -2.61; Ta 1.08 -2.98 4.74; Al 2.40 1.89 -4.85; N 4.71 -0.32 3.30; Al 5.40 1.96 -0.62; Ta 1.69 2.95 4.70; Al 2.39 -2.30 -4.78; N 1.73 -4.55 3.32; Ru 4.11 -4.28 -0.45; Al 5.52 -2.17 -0.60; Ta -3.68 0.42 4.69; Al 5.39 -0.16 -2.62; Al -3.56 4.05 -2.70; Ru -5.03 1.91 -2.75; N 2.72 4.36 3.26; Ta 3.37 -4.73 1.84; N -0.30 0.14 6.14; Ru 3.89 -0.19 -4.77; Al -0.58 6.12 -0.64; N -2.39 4.75 3.26; Ta 3.76 -1.73 4.72; Ru -5.14 -2.32 -2.77; N -5.38 0.53 3.26; Ta 0.76 -6.00 1.83; Ru 0.88 3.99 -4.84; Ta 4.06 1.24 4.72; Al -3.60 1.89 -4.90; Ru -4.98 4.04 -0.39; N 4.42 -3.31 3.31; Al -3.59 -2.33 -4.86; Ta -1.59 -4.23 4.71; Ru 0.89 -4.41 -4.76; Ta 6.33 -0.50 1.82; N 5.07 2.64 3.31; Ru -2.11 4.00 -4.83; Ta -0.70 4.63 4.68; Ta -3.97 -2.53 4.68; Ta -6.37 -0.85 1.80; Ta -6.09 2.07 1.77; N 2.07 -1.58 6.16; Ta -3.39 3.36 4.69; N 2.37 1.39 6.15; N -0.61 -2.83 6.16; N 0.00 3.09 6.12; Al 2.51 -6.35 -0.59; Ru -2.10 -4.43 -4.80; Al -6.53 1.96 -0.85; N 0.30 6.04 3.26; N -2.99 -1.13 6.13; N -2.68 1.83 6.13; Al -0.60 -0.22 -6.95; N -5.10 3.48 3.27; Ru -5.08 -0.22 -4.82; Ru -2.04 6.13 -2.75; Ru 0.92 -6.50 -2.65; Al -6.55 -0.16 -2.69; Ru 7.12 -0.07 -0.46; Al -3.55 6.18 -0.85; Ta -3.11 6.29 1.77; Ta 6.07 -3.49 1.83; Al 2.38 -0.20 -6.88; Ru 0.89 1.89 -6.97; Ru 0.90 -2.31 -6.93; Al 5.36 1.92 -4.77; Al 5.42 -4.40 -2.71; Ta 3.45 -4.69 4.73; Ru -2.10 1.87 -6.98; Ru 3.87 -4.41 -4.76; Al 5.36 -2.30 -4.81; Ta 0.77 -5.95 4.72; Ru -2.09 -2.33 -6.98; Ta 1.38 -0.03 7.59; Ru 6.86 -2.28 -2.71; N 4.75 -0.32 6.16; Ta -1.30 -1.27 7.58; Al -3.59 -0.23 -6.93; Ta -0.99 1.69 7.56; Al -0.61 6.10 -4.90; N 1.77 -4.54 6.17; Ta -6.09 2.08 4.69; Ru -7.95 -0.18 -0.39; Ta -6.37 -0.86 4.69; N 2.68 4.35 6.13; Ta 6.43 -0.47 4.72; Al -0.61 3.99 -6.94; Ru 3.87 -6.49 -2.70; Ru -5.06 4.02 -4.80; N 7.12 -2.02 3.27; N -2.40 4.77 6.13; N 7.40 0.91 3.30; Ru 3.88 1.91 -6.94; N -5.38 0.55 6.13; N 4.14 -6.24 3.28; Al -0.60 -4.42 -6.88; Ta 1.07 -2.99 7.60; Ru 3.88 -2.30 -6.90; N 4.45 -3.28 6.17; Ta 1.69 2.95 7.57; Ru 6.85 -0.19 -4.76; Al 2.38 4.00 -6.95; Al -6.56 1.91 -4.82; N 5.05 2.64 6.16; Ta -3.68 0.43 7.56; Ta -3.10 6.29 4.68; Al 2.38 -6.52 -4.81; Ta 6.14 -3.41 4.71; Al 2.39 -4.42 -6.87; Ta 3.10 -7.72 1.83; Al -3.58 6.13 -4.83; N 0.30 6.05 6.13; N -2.12 7.70 3.27; Ta 3.75 -1.73 7.61; Ta 4.05 1.22 7.60; N -5.08 3.49 6.14; Al 5.38 -0.20 -6.88; Al -3.60 3.98 -6.92; Ru -5.11 1.88 -6.95; Al 8.41 -0.18 -2.71; Ta -1.61 -4.25 7.59; Ta -0.69 4.65 7.56; Ta -3.97 -2.53 7.56; Ru -5.08 -2.35 -6.97; Ta -3.38 3.38 7.59; N -0.30 0.14 8.98; Ru 0.92 -0.20 -9.06; Al -0.62 1.85 -9.11; Ru -2.12 -0.24 -9.10; Ru -8.04 -0.20 -4.80; N 2.03 -1.61 9.01; Al -0.58 -2.29 -9.09; N 2.33 1.38 9.00; N -0.65 -2.84 9.00; N 0.02 3.12 8.95; Ru -2.12 6.10 -6.95; N -2.96 -1.10 8.95; Ta 3.15 -7.63 4.71; Ru 0.89 -6.52 -6.89; Al -6.58 -0.24 -6.92; N -2.65 1.84 9.00; Ta 3.46 -4.68 7.62; Al 2.44 -2.31 -8.99; Al 2.40 1.93 -9.09; N 7.14 -2.00 6.15; Ta 0.77 -5.95 7.60; N 4.16 -6.22 6.16; N 7.43 0.94 6.16; Al 5.35 -4.42 -6.84; Ru 3.87 -0.18 -8.99; Al -3.66 1.86 -9.02; Ta -6.36 -0.84 7.59; Ta -6.07 2.10 7.59; Ru 0.86 3.98 -9.10; Ta 6.44 -0.46 7.62; Ru 6.85 -2.32 -6.92; Ru 0.89 -4.40 -8.99; N -2.10 7.71 6.14; Al -3.60 -2.37 -9.11; Ru -2.11 3.94 -9.05; N 4.73 -0.33 9.04; N 1.75 -4.55 9.04; Ru 3.87 -6.54 -6.92; Ru -2.06 -4.42 -9.06; N 2.69 4.36 8.98; Ta -3.09 6.31 7.59; Ta 6.15 -3.41 7.60; Ru -5.09 -0.27 -9.04; N -2.36 4.80 9.00; N -5.34 0.58 9.00; Ta 1.36 -0.07 10.48; N 4.45 -3.27 9.03; Ta -1.32 -1.22 10.46; Ta -0.92 1.74 10.45; N 5.02 2.61 9.01; Al 5.43 1.91 -8.99; Ru 3.91 -4.43 -8.97; Al 5.37 -2.29 -9.02; Al 8.33 -0.20 -6.84; N 0.34 6.06 9.00; Al -0.68 6.07 -9.02; N -5.07 3.51 9.02; Ta 0.97 -3.03 10.48; Ta 1.66 3.00 10.46; Ta -3.59 0.48 10.43; Al -0.58 -0.22 -11.09; Ru -5.15 3.99 -8.99; Ta 3.17 -7.62 7.60; Ta 3.69 -1.81 10.48; Ta 3.95 1.19 10.48; Ru 6.90 -0.21 -8.97; Al -6.60 1.84 -9.05; Al 2.51 -0.08 -11.10; Al 2.39 -6.51 -9.02; Ta -3.90 -2.48 10.45; Ta -1.62 -4.28 10.48; Ta -0.60 4.70 10.43; Al -3.61 6.06 -9.05; Ru 1.14 -2.22 -11.24; Ta -3.34 3.39 10.50; Ru 0.95 1.87 -11.39; Ru -2.38 1.76 -11.29; N 7.15 -2.01 9.03; N 4.17 -6.22 9.03; N 7.43 0.94 9.03; Al -3.71 -0.42 -11.15; Al -0.73 3.80 -11.15; Ru -2.03 -2.35 -11.39; Al -0.47 -4.30 -11.10; Al 2.41 -4.41 -10.86; Al 2.40 4.00 -11.09; Ta 3.46 -4.69 10.53; N -2.08 7.72 9.02; Ta 0.71 -6.03 10.48; Ru -8.13 -0.23 -8.99; Al 5.40 -0.19 -10.86; Ru 4.12 1.99 -11.24; Al -3.67 3.94 -10.88; Ru 3.96 -2.31 -11.33; Ta -6.02 2.08 10.48; Ta -6.33 -0.83 10.50; Ta 6.44 -0.47 10.53; Ta -3.03 6.30 10.48; Ru -5.21 1.79 -11.35; Ta 6.16 -3.38 10.49; Ru -5.36 -2.46 -11.29; Al -6.66 -0.28 -10.88; Ru -2.23 6.01 -11.35; Al 5.35 -4.45 -11.10; Ru 0.98 -6.53 -11.33; Ta 3.18 -7.60 10.49; Ru 6.83 -2.31 -11.33; Ru 3.85 -6.53 -11.33; Al 8.34 -0.23 -11.10"}, "notes_on_the_results": {"doubts": ["A form at the interface that relaxed about 0.5 eV lower isn't counted, since in it the guest or a host's atom moved to the other element's site."]}, "run_times": ["relaxations with the learned potential PET-MAD, which propose the guest's sites, 3 runs (128 to 284 atoms): 92 to 588 s each on 16 vCPUs (AMD EPYC).", "r²SCAN relaxation, 3 runs (128 atoms): 60 to 338 s each on 8 vCPUs (AMD EPYC, Intel Xeon).", "r²SCAN single point, with a search for lower electronic states, in the DFT code, 4 runs (128 to 284 atoms): 28 to 447 s each on one H200.", "r²SCAN single point, with a search for lower electronic states, in the DFT code (128 atoms): 369 s on 16 vCPUs (Intel Xeon).", "PBEsol stresses of the perfect crystal, for its lattice, in the DFT code (2 atoms): 5 s on 16 vCPUs (AMD EPYC).", "PBEsol single point, with a search for lower electronic states, in the DFT code (128 atoms): 128 s on 16 vCPUs (AMD EPYC).", "PBEsol single point, with a search for lower electronic states, in the DFT code, 3 runs (128 to 284 atoms): 22 to 65 s each on one H200.", "RPBE stresses of the perfect crystal, for its lattice, in the DFT code (2 atoms): 5 s on 16 vCPUs (AMD EPYC).", "RPBE single point, with a search for lower electronic states, in the DFT code (128 atoms): 234 s on 16 vCPUs (AMD EPYC).", "RPBE single point, with a search for lower electronic states, in the DFT code, 4 runs (128 to 284 atoms): 24 to 174 s each on one H100.", "r²SCAN relaxation, 2 runs (284 atoms): 19 to 44 s each on one H200.", "r²SCAN relaxation, 9 runs (284 atoms): 473 to 1,361 s each on 16 vCPUs (AMD EPYC, Intel Xeon).", "r²SCAN relaxation, 6 runs (284 to 432 atoms): 22 to 48 s each on one H100.", "r²SCAN single point, with a search for lower electronic states, in the DFT code, 13 runs (128 to 432 atoms): 31 to 897 s each on one H100.", "PBEsol single point, with a search for lower electronic states, in the DFT code, 3 runs (284 atoms): 51 to 115 s each on one H100.", "RPBE single point, with a search for lower electronic states, in the DFT code, 2 runs (284 atoms): 50 to 96 s each on one H200."]}